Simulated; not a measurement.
{"material": "Ta(110) on CaZrO₃(001) (orthorhombic perovskite structure)", "family": "metal films on oxides and halides", "design": {"metal": "Ta(110)", "substrate": "CaZrO3(001)"}, "interface": "Ta(110) on CaZrO₃(001) (orthorhombic perovskite structure)", "metal_structure": "bcc", "model": "A clean film on a clean face, at 0 K. It is strained to a common cell with at least six of its atoms to a layer, and never to a smaller one or a multiple of that, even where the two lattices match, so it usually meets the face at many different sites. The work of adhesion is the work to part them, or twice the metal's surface energy if that is less. The contact angle follows from it by the Young–Dupré equation.", "method": "r²SCAN+rVV10 with PAW at 450 eV, in the DFT code. The learned potential PET-MAD searched for the face's reconstruction and the film's placing, and DFT relaxed the lowest that it found, with the ceramic's lower half held and the film's outer layers rigid. There is no dipole correction. Each material's crystal and surface energy, and an insulator's band edges, were calculated once beforehand, and aren't among this design's timed runs.", "check_against_measurements": {"summary": "The work of adhesion was compared with published wetting, mostly read at second hand (Harding 1970, Ogino 1973, Li 1992, Gladkikh 2015, and others). Nearly all is of liquid drops, whose works were divided by 0.78, the median ratio of the liquids' measured tensions to the calculated surface energies. On 46 pairs, changes were 0.73 J/m² off, against 0.84 for predicting none, but changes of substrate alone were no better than predicting none, and Fe, Co and Ni on silica came out about 1 J/m² too low. So the least change is supported only for a change of metal. A single contact angle, fitted to all pairs, does better, at 0.60. Pairs that reacted in the laboratory were left out, though some are allowed here, such as Ti on MgO. The angle was not scored, and the height and the barrier are unchecked. Three pairs that were found later, on Y₂O₃ and BaTiO₃, were missed by 0.4 to 0.6 J/m², and leave those figures nearly as they are. Only 16 of the listed crystals were compared, so the rest are unchecked, as are films of Sb, Bi and compounds.", "properties": {"work of adhesion": {"bar": "missed, with an error in a change of 0.73 J/m² where at most 0.45 was allowed, and 73% of signs right where 80% were needed", "least_change_taken_as_resolved": "0.8 J/m²"}}, "failed": {"a work of adhesion's change between two substrates": "an error in a change of 0.68 J/m², against a bar of 0.45 and 0.60 for predicting no change"}}, "work_of_adhesion_J_per_m2": 2.25, "work_to_part_J_per_m2": 2.25, "work_to_part_before_sides_relax_J_per_m2": 3.46, "work_to_part_by_PET_MAD_J_per_m2": 1.94, "given_back_as_sides_relax_J_per_m2": {"film": 0.38, "ceramic": 0.83}, "contact_angle_degrees": 102, "metal_surface_energy_J_per_m2": 2.86, "ceramic_surface_energy_mean_of_both_faces_J_per_m2": 1.5, "first_layer_above_highest_ceramic_atom_angstrom": 1.99, "first_layer_to_nearest_ceramic_atom": {"Ta–O": {"least_angstrom": 1.96, "mean_angstrom": 2.74, "film_atoms": 6, "film_atoms_near_the_least": 3, "near_means_within_angstrom": 0.35}, "Ta–Ca": {"least_angstrom": 3.29, "mean_angstrom": 3.56, "film_atoms": 6, "film_atoms_near_the_least": 4, "near_means_within_angstrom": 0.35}, "Ta–Zr": {"least_angstrom": 3.2, "mean_angstrom": 3.57, "film_atoms": 6, "film_atoms_near_the_least": 5, "near_means_within_angstrom": 0.35}}, "in_the_top_angstrom_of_a_cell_of_the_bare_face": "4 O, 2 Ca and 2 Zr", "area_angstrom2": 46.0, "film_principal_strains": [0.0083, -0.0101], "angle_as_laid_between_film_shortest_in_plane_bond_and_face_shortest_repeat_degrees": 0.0, "k_mesh": [5, 3, 1], "electron_barrier_with_HSE06_edges_eV": 1.45, "ceramic_HSE06_gap_on_its_mesh_eV": 5.66, "barrier_range_over_the_middle_atoms_eV": 0.62, "barrier_definition": "The bulk's HSE06 conduction edge, lined up on the electrostatic potential at the slab's middle atoms, less the slab's r²SCAN+rVV10 Fermi level. The range is the span of those atoms' line-ups. That span is between single sites of a thin, relaxed slab, and isn't the mean's error. In 173 test designs the innermost atoms alone moved the mean by at most about 0.25 eV.", "bulk_HSE06_and_r2SCAN_edges_seconds_on_16_CPUs": 69, "crystals": ["CaZrO₃ is indexed in Pnma, with a = 5.755 Å, b = 7.991 Å, c = 5.565 Å, as DFT relaxed it. It started from the Crystallography Open Database's entry 1532747, which PET-MAD relaxed first."], "structure_relaxed_by_PET_MAD": {"cell_angstrom": [[5.755, 0.0, 0.0], [0.0, 7.991, 0.0], [0.0, 0.0, 30.247]], "elements": ["O", "O", "O", "Ca", "Zr", "Zr", "Ca", "O", "O", "O", "O", "O", "O", "Ca", "Zr", "Zr", "Ca", "O", "O", "O", "O", "O", "O", "Ca", "Zr", "Zr", "Ca", "O", "O", "O", "O", "O", "O", "Ca", "Zr", "Zr", "Ca", "O", "O", "O", "Ta", "Ta", "Ta", "Ta", "Ta", "Ta", "Ta", "Ta", "Ta", "Ta", "Ta", "Ta", "Ta", "Ta", "Ta", "Ta", "Ta", "Ta", "Ta", "Ta", "Ta", "Ta", "Ta", "Ta"], "positions_angstrom": [[4.909, 3.932, 5.5], [4.909, 0.064, 5.5], [2.657, 5.993, 5.687], [0.242, 1.998, 6.229], [3.162, 7.918, 6.335], [3.162, 4.067, 6.335], [0.3, 5.993, 6.01], [2.628, 1.997, 6.313], [1.221, 4.354, 7.431], [1.222, 7.632, 7.431], [3.927, 4.357, 8.133], [3.927, 7.628, 8.133], [5.479, 1.998, 8.465], [2.573, 5.993, 9.084], [0.063, 0.003, 9.065], [0.062, 3.992, 9.065], [3.201, 1.997, 9.221], [0.223, 5.993, 9.666], [1.729, 3.535, 10.206], [1.729, 0.461, 10.206], [4.602, 3.537, 10.823], [4.625, 0.443, 10.822], [3.122, 5.992, 11.327], [0.303, 1.998, 11.781], [2.91, 0.003, 11.921], [2.895, 4.005, 11.889], [5.498, 6.071, 11.929], [2.628, 1.999, 12.452], [1.09, 4.448, 12.969], [1.187, 7.526, 13.031], [3.951, 4.391, 13.683], [4.134, 7.518, 13.595], [5.483, 1.997, 14.047], [2.677, 6.052, 14.741], [0.067, 8.069, 14.735], [-0.007, 3.987, 14.635], [3.173, 2.06, 14.659], [6.077, 5.99, 15.338], [1.734, 3.5, 15.591], [2.002, 0.332, 15.474], [4.25, 3.356, 17.756], [7.097, 3.301, 17.488], [5.9, 5.972, 17.378], [5.011, 8.642, 17.834], [3.085, 5.949, 18.003], [7.863, 8.512, 17.422], [3.133, 1.967, 19.997], [6.008, 1.981, 20.021], [5.035, 4.642, 20.03], [4.08, 7.315, 20.066], [7.913, 4.596, 20.08], [6.948, 7.284, 20.01], [4.074, 3.302, 22.417], [6.951, 3.302, 22.417], [5.992, 5.966, 22.417], [5.033, 8.63, 22.417], [3.114, 5.966, 22.417], [7.911, 8.63, 22.417], [3.114, 1.97, 24.747], [5.992, 1.97, 24.747], [5.033, 4.634, 24.747], [4.074, 7.298, 24.747], [7.911, 4.634, 24.747], [6.951, 7.298, 24.747]]}, "structure_relaxed_by_DFT": {"cell_angstrom": [[5.755, 0.0, 0.0], [0.0, 7.991, 0.0], [0.0, 0.0, 30.247]], "elements": ["O", "O", "O", "Ca", "Zr", "Zr", "Ca", "O", "O", "O", "O", "O", "O", "Ca", "Zr", "Zr", "Ca", "O", "O", "O", "O", "O", "O", "Ca", "Zr", "Zr", "Ca", "O", "O", "O", "O", "O", "O", "Ca", "Zr", "Zr", "Ca", "O", "O", "O", "Ta", "Ta", "Ta", "Ta", "Ta", "Ta", "Ta", "Ta", "Ta", "Ta", "Ta", "Ta", "Ta", "Ta", "Ta", "Ta", "Ta", "Ta", "Ta", "Ta", "Ta", "Ta", "Ta", "Ta"], "positions_angstrom": [[4.909, 3.932, 5.5], [4.909, 0.064, 5.5], [2.657, 5.993, 5.687], [0.242, 1.998, 6.229], [3.162, 7.918, 6.335], [3.162, 4.067, 6.335], [0.3, 5.993, 6.01], [2.628, 1.997, 6.313], [1.221, 4.354, 7.431], [1.222, 7.632, 7.431], [3.927, 4.357, 8.133], [3.927, 7.628, 8.133], [5.479, 1.998, 8.465], [2.573, 5.993, 9.084], [0.063, 0.003, 9.065], [0.062, 3.992, 9.065], [3.201, 1.997, 9.221], [0.223, 5.993, 9.666], [1.729, 3.535, 10.206], [1.729, 0.461, 10.206], [4.611, 3.53, 10.8], [4.629, 0.45, 10.798], [3.139, 5.992, 11.308], [0.322, 1.988, 11.76], [2.917, -0.002, 11.917], [2.912, 4.011, 11.884], [5.504, 6.071, 11.943], [2.639, 2.003, 12.424], [1.125, 4.469, 12.965], [1.197, 7.519, 13.008], [3.976, 4.389, 13.667], [4.133, 7.531, 13.578], [5.516, 2.005, 14.004], [2.672, 6.068, 14.697], [0.082, 8.08, 14.726], [0.035, 3.976, 14.622], [3.188, 2.071, 14.608], [6.116, 5.993, 15.302], [1.759, 3.484, 15.622], [2.011, 0.353, 15.446], [4.231, 3.326, 17.702], [7.035, 3.272, 17.523], [5.933, 5.969, 17.346], [4.997, 8.636, 17.764], [3.096, 5.974, 17.961], [7.847, 8.531, 17.397], [3.145, 1.978, 19.946], [6.023, 1.967, 19.978], [5.041, 4.622, 19.961], [4.084, 7.313, 20.016], [7.901, 4.587, 20.02], [6.946, 7.265, 19.925], [4.085, 3.298, 22.295], [6.963, 3.298, 22.295], [6.004, 5.961, 22.295], [5.045, 8.625, 22.295], [3.126, 5.961, 22.295], [7.922, 8.625, 22.295], [3.126, 1.966, 24.625], [6.004, 1.966, 24.625], [5.045, 4.63, 24.625], [4.085, 7.293, 24.625], [7.922, 4.63, 24.625], [6.963, 7.293, 24.625]]}, "run_times": ["search of a film's placings with PET-MAD (64 atoms): 45 s on 16 vCPUs (Intel Xeon).", "r²SCAN+rVV10 relaxation of a slab, 5 runs (24 to 64 atoms): 24 to 244 s each on 16 vCPUs (AMD EPYC).", "r²SCAN+rVV10 levels of a slab (64 atoms): 104 s on 16 vCPUs (Intel Xeon)."]}